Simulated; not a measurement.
{"formula": "CoGa2O4", "space_group": "Imma", "property": "relaxed structure and ground state", "method": {"name": "B3LYP", "program": "dft", "in_general": "The crystal is relaxed with density functional theory in a plane-wave PAW code, using B3LYP, a hybrid functional that was fitted to molecules, with a fifth of exact exchange, with spin. DFT starts from a learned potential's guess (PET-MAD or PET-OMat) where that lies near the starting structure, and from the starting structure too where the guess goes far. A few collinear magnetic orders are tried wherever a moment survives, and the relaxation keeps the starting symmetry unless such an order lowers it. All this is at 0 K, for perfectly ordered crystals, without zero-point energy, spin–orbit coupling, a Hubbard U or long-range dispersion forces. Here r²SCAN relaxes each crystal first and searches its magnetic orders. B3LYP then relaxes it again on a coarser k-mesh, and its energy is corrected to the usual mesh by the change that r²SCAN shows between the two. In HSE06, where we tested it, that leaves an error of about 2 meV per atom in an insulator, and up to 20 in a metal. Where both functionals give a crystal no moments and a gap of over 0.15 eV, and r²SCAN shows that the coarser mesh displaces its structure, that is corrected in the same way.", "caveats": ["The hcp Co that was compared keeps the crystal's symmetry. In our tests in HSE06, a state of its d orbitals with lower symmetry lay up to 0.11 eV per atom below that, though still above fcc Co.", "The real crystal is a cubic spinel with somewhat over half its Co on octahedral sites, mixed with Ga, and the rest on tetrahedral ones. This is an ordered model with all of it on octahedral sites, in Imma, whose a and b axes lie at 45° to the cube's."]}, "notes": ["The hcp Co that was compared keeps the crystal's symmetry. In our tests in HSE06, a state of its d orbitals with lower symmetry lay up to 0.11 eV per atom below that, though still above fcc Co."], "values": {"volume_Å3_per_atom": 10.51, "density_g_per_cm3": 5.92, "formation_energy_eV_per_atom": -1.87, "band_gap_eV": 2.73, "least_direct_gap_eV": 2.73, "magnetic_order": "antiferromagnetic", "net_spin_moment_μB_per_formula_unit": 0.0, "largest_atomic_spin_moment_μB": 2.58}, "structure": {"cell": {"a": 5.845, "b": 5.979, "c": 8.423}, "sites": [["Co", "4c", 0.25, 0.25, 0.25], ["Ga", "4a", 0, 0, 0], ["Ga", "4e", 0, 0.25, 0.6348], ["O", "8h", 0, 0.0049, 0.235], ["O", "8i", 0.2349, 0.25, 0.9975]], "relaxed_in": "B3LYP", "starting_structure": "a calculated one from the Alexandria database", "before_relaxation": {"space_group": "Imma", "cell": {"a": 5.86, "b": 6.003, "c": 8.452}, "sites": [["Co", "4c", 0.25, 0.25, 0.25], ["Ga", "4a", 0, 0, 0], ["Ga", "4e", 0, 0.25, 0.6348], ["O", "8h", 0, 0.0065, 0.2361], ["O", "8i", 0.2352, 0.25, 0.9984]]}}, "notes_on_the_results": {"notes": ["Relaxed CoGa₂O₄: space group Imma, 14 atoms in the primitive cell, 10.51 Å³ per atom, 5.92 g/cm³", "Neighbours: Co has 6 O (4 at 2.07 and 2 at 2.13 Å) [CoO₆ octahedron, angles 85 to 95°]. Ga1 has 6 O (2 at 1.98 and 4 at 2.03 Å) [GaO₆ octahedron, angles 85 to 95°]. Ga2 has 4 O (2 at 1.88 and 2 at 1.91 Å) [GaO₄ tetrahedron]. O1 has 2 Ga at 1.88 and 1.98 Å and 2 Co at 2.07 Å. O2 has 3 Ga (1 at 1.91 and 2 at 2.03 Å) and 1 Co at 2.13 Å. The shortest Co–Co distance is 2.92 Å, Co–Ga 2.97 Å and Ga–Ga 2.99 Å.", "Formation energy: −1.870 eV per atom, from ferromagnetic fcc Co (space group Fm-3m; B3LYP puts this form 191 meV per atom lower than hcp Co), α-Ga (space group Cmce) and O₂ molecules.", "Magnetism: antiferromagnetic, with no net moment. Spins are opposed in all of the Co–Co pairs at 2.92 Å. The spins form alternating (100) layers, 2.9 Å apart. The moments within atomic spheres, whose radii are about 0.4 of each atom's shortest bond and so grow with it, are Co ±2.58, O2 ±0.03 μB. r²SCAN searched the magnetic orders from nine collinear starts, and its best with opposed spins was then relaxed in B3LYP, as were parallel spins. In B3LYP it lies 6.3 meV per Co below them.", "r²SCAN had relaxed the crystal to 10.21 Å³ per atom.", "Band gap (B3LYP): 2.73 eV, direct. That is in the zone of the magnetic cell, which is twice as large as the crystal's primitive cell and folds its bands. On this structure r²SCAN's gap is 0.72 eV, and direct."]}, "run_times": {"this_calculation": ["The learned potential PET-OMat, first guess at the structure, which DFT may not use (14 atoms): 7 s on 4 vCPUs (AMD EPYC).", "r²SCAN single point, 7 runs: from 4 s (14 atoms, 5×5×5 k-mesh, light settings) to 36 s (28 atoms, 32 k-points, spin-polarised) on 4 vCPUs (AMD EPYC), summing to 2.5 min.", "r²SCAN single point, 11 runs (spin-polarised): from 14 s (28 atoms, 64 k-points, light settings) to 1.7 min (28 atoms, 300 k-points) on 16 vCPUs, summing to 5.3 min.", "r²SCAN relaxation, 2 runs (300 k-points, spin-polarised, 6 steps): 99 s (14 atoms) and 4.5 min (28 atoms) on 16 vCPUs.", "B3LYP single point, 5 runs (spin-polarised): from 88 s (14 atoms, 4×4×4 k-mesh) to 6.8 min (28 atoms, 32 k-points) on 16 vCPUs (AMD EPYC), summing to 16 min.", "PBEsol+U single point, 4 runs (spin-polarised): from 3 s (14 atoms, 16 k-points) to 16 s (28 atoms, 8 k-points) on 4 vCPUs (AMD EPYC), summing to 33 s.", "PBEsol+U search for the lowest filling of the orbitals, 2 runs (spin-polarised, light settings): 26 s (14 atoms, 16 k-points) and 48 s (28 atoms, 8 k-points) on 4 vCPUs (AMD EPYC).", "B3LYP relaxation, 2 runs (spin-polarised): 6.5 min (14 atoms, 4×4×4 k-mesh, 5 steps) and 22 min (28 atoms, 32 k-points, 6 steps) on 16 vCPUs (AMD EPYC).", "r²SCAN single point with band energies, 2 runs (28 atoms, 150 k-points, spin-polarised): 27 s (bands at 4 k-points) and 52 s (bands at 107 k-points) on 16 vCPUs (AMD EPYC).", "B3LYP single point with band energies (28 atoms, 24 k-points, bands at 2 k-points, spin-polarised): 3.5 min on 16 vCPUs (AMD EPYC).", "Together these used 17 vCPU-hours."]}}